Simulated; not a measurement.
{"formula": "MgGeO3", "space_group": "C2/c", "property": "quasiparticle band gap", "method": {"name": "G₀W₀ from r²SCAN, without phonons or spin–orbit coupling, but for the values that name the coupling", "program": "dft", "known_error": "In our tests on 25 oxides such as SnO₂, CaO and LaAlO₃, G₀W₀ from r²SCAN missed 12 measured band gaps by 0.4 eV on average, either way, and lay 0.3 above 13 edges of absorption."}, "notes": ["For the gap with spin–orbit coupling, each band edge is moved as the coupling moves it in r²SCAN.", "Excitons absorb light below this gap: by some tens of meV in a covalent semiconductor, by up to several tenths of an eV in an oxide, and by 1 to 4 eV where molecular ions or separate groups, such as NO₂⁻ or VO₄³⁻, hold them.", "The DFT code gives the quasiparticle levels, and our own scripts extrapolate them in plane waves and k-points and interpolate them onto a denser mesh of k-points.", "Coordinates of k are in the reciprocal axes of the conventional cell."], "values": {"band_gap_eV": 5.8, "gap_type": "indirect", "valence_top_at": "zone-boundary point k = (1, 0, 0)", "conduction_bottom_at": "Γ", "least_direct_gap_eV": 5.96, "least_direct_gap_at": "Γ", "numerical_error_eV": 0.08, "quasiparticle_weight_at_valence_top": 0.79, "quasiparticle_weight_at_conduction_bottom": 0.85, "gap_between_the_same_states_in_r²SCAN_eV": 3.45, "gap_between_the_same_states_with_bare_exchange_eV": 13.4, "band_gap_with_spin_orbit_eV": 5.8, "least_direct_gap_with_spin_orbit_eV": 5.96}, "measured": ["Measured on MgGeO3 (Pbca): optical gap 5.68 eV (polycrystal, 295 K, diffuse reflectance)."], "structure": {"cell": {"a": 9.604, "b": 8.931, "c": 5.163, "beta": 100.84}, "sites": [["Mg", "4e", 0, 0.0926, 0.25], ["Mg", "4e", 0, 0.7305, 0.25], ["Ge", "8f", 0.1997, 0.4052, 0.29], ["O", "8f", 0.116, 0.0904, 0.6309], ["O", "8f", 0.1172, 0.2566, 0.1182], ["O", "8f", 0.1389, 0.4302, 0.5981]], "relaxed_in": "r²SCAN", "starting_structure": "a measured one from the Crystallography Open Database"}, "ground_state": {"method": "r²SCAN", "program": "dft", "energy_above_hull_meV_per_atom": 0, "band_gap_eV": 3.45, "magnetic_order": "none"}, "notes_on_the_results": {"notes": ["On 32 k-points, with the screening and the empty bands cut off at 100 eV, G₀W₀'s gap is an unconverged 5.44 eV. Extrapolating the mesh, from 16 and 32 points, changes that by −0.01 eV. Extrapolating the basis, by runs with harder PAW files and cutoffs of up to 260 eV on a coarser mesh, and by a remainder that is fitted to higher cutoffs in small cells, changes it by +0.37 eV. The numerical error is about ±0.08 eV, mostly from the basis.", "Spin–orbit coupling changes r²SCAN's gap by under 0.02 eV."]}, "run_times": {"this_property": ["G₀W₀@r²SCAN quasiparticle energies with their ground state, 4 runs (20 atoms): from 8 s (2 k-points, 578 bands, 100 eV screening cutoff) to 51 s (16 k-points, 578 bands, 100 eV screening cutoff) on 4 vCPUs (AMD EPYC), summing to 1.8 min.", "G₀W₀@r²SCAN quasiparticle energies with their ground state, 2 runs (20 atoms): 15 s (32 k-points, 578 bands, 100 eV screening cutoff) and 28 s (2 k-points, 2,154 bands, 260 eV screening cutoff) on 16 vCPUs (AMD EPYC).", "r²SCAN+SOC single point with band energies (20 atoms, 48 k-points, with a search for the band edges over many further k-points): 16 s on 16 vCPUs (AMD EPYC).", "Together these used 23 vCPU-minutes."]}}